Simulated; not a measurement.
{"formula": "Mg3IrIn", "space_group": "P2_1/m", "property": "Mössbauer parameters", "of": {"nucleus": "193Ir"}, "method": {"name": "r²SCAN", "program": "dft", "known_error": "These runs use's own PAW data, which differ from the ground state's."}, "notes": ["Spin–orbit coupling is left out, which can move the gradients at and beside Ir and In. In our tests it moved some heavy elements' by next to nothing, and Bi's in Bi₂Se₃ by over half."], "values": {"sites": {"Ir": {"isomer_shift_mm_per_s": 0.04, "quadrupole_splitting_mm_per_s": -1.05, "Vzz_1e21_V_per_m2": -6.8, "asymmetry": 0.03, "Vzz_axis": "at 52° to its shortest bond (to Mg)"}}}, "structure": {"cell": {"a": 5.286, "b": 4.606, "c": 7.891, "beta": 107.11}, "sites": [["Mg", "2e", 0.1299, 0.25, 0.0938], ["Mg", "2e", 0.3472, 0.25, 0.4851], ["Mg", "2e", 0.82, 0.25, 0.3414], ["Ir", "2e", 0.8988, 0.25, 0.7059], ["In", "2e", 0.48, 0.25, 0.8668]], "relaxed_in": "r²SCAN", "starting_structure": "a calculated one from the Alexandria database"}, "ground_state": {"method": "r²SCAN", "program": "dft", "energy_above_hull_meV_per_atom": 37, "magnetic_order": "none"}, "notes_on_the_results": {"notes": ["The parameters are for atoms at rest. Velocities are for the γ ray of 73 keV. The splitting has the sign of eQVzz, for the ground level's tabulated quadrupole moment Q of +751 mb (Stone, IAEA, INDC(NDS)-0833, 2021).", "By Löwdin's projections in the DFT code, Ir's d orbitals hold 8.66 electrons, and dxy + dx²−y² − (dxz + dyz)/2 − dz² is +0.02, with z along the axis of Vzz. These counts move charge from anions to cations, so they compare only between sites with like neighbours, and to about 0.03 electron. A positive imbalance makes Vzz more positive, but uneven p orbitals, which aren't counted, often outweigh it.", "The isomer shift is against Ir metal, from the density at the nucleus by a straight line that is fitted to the measured shifts of 7 sites. So few sites make the known error itself unsure, and five of them are complex ions, which we calculated in salts of our own choice."]}, "run_times": {"this_property": ["r²SCAN single point with electric field gradients (10 atoms, 2,106 k-points): 1.9 min on 16 vCPUs (Intel Xeon).", "r²SCAN single point with electric field gradients on a coarser k-mesh as a check (10 atoms, 1,056 k-points): 1.7 min on 4 vCPUs (Intel Xeon).", "r²SCAN single point (10 atoms, 480 k-points): 15 s on 16 vCPUs (AMD EPYC).", "Together these used 41 vCPU-minutes."]}}